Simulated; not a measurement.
{"formula": "BN", "space_group": "F-43m", "property": "Bader charges", "method": {"name": "r²SCAN, with Bader's analysis of the density", "program": "our DFT code", "known_error": "In our tests on over 100 crystals, our DFT code's and VASP's mean charges of an element differed by 0.01 e in the median, and by about 0.3 e at most, in perchlorates, where our DFT code's match a calculation with all the electrons."}, "notes": ["A Bader charge is not an oxidation state: in a salt it's usually smaller, and in an alloy it also counts how the atoms share the space.", "Our own script averages the atoms' charges, and gives any maximum of the density on a bond between two like atoms of a non-metal or metalloid to those atoms.", "The remaining notes are on the crystal's structure and ground state.", "The measured crystal that matches it was made under high pressure, and may be only metastable at normal pressure.", "A real form can lie above another if it is made at high pressure or temperature. DFT can also misrank two forms, as r²SCAN puts rutile above anatase, and hcp Co above bcc.", "The gap in r²SCAN is typically 20 to 30% too narrow, by our tests."], "structure": {"cell": {"a": 3.61}, "sites": [["B", "4a", 0, 0, 0], ["N", "4c", 0.25, 0.25, 0.25]], "relaxed_in": "r²SCAN", "starting_structure": "a measured one from the Crystallography Open Database"}, "values": {"mean_charges_e": {"B": 2.26, "N": -2.26}, "mean_basin_volumes_Å3": {"B": 1.5, "N": 10.3}}, "ground_state": {"method": "r²SCAN", "program": "our DFT code", "energy_above_hull_meV_per_atom": 59, "magnetic_order": "none"}, "notes_on_the_results": {"notes": ["The remaining notes are on the crystal's structure and ground state.", "The crystal lies 59 meV per atom above another structure of this formula, a measured one (COD 9008997) in space group P6_3/mmc, whose strongest bonds, judged by their lengths, form layers."]}, "run_times": {"this_property": ["Our DFT code, r²SCAN single point with Bader charges (2 atoms, 15×15×15 k-mesh): 4 s on 4 vCPUs (AMD EPYC)."]}}